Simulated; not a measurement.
{"formula": "V4WMn5", "space_group": "P4/mmm", "property": "electric field gradients and quadrupole couplings", "method": {"name": "r²SCAN", "program": "dft", "known_error": "In our tests on 74 crystals, none a known magnet or with a U, 83 quadrupole couplings lay typically 10% from the measured ones, but small ones can be far off, and in four salts with nearly degenerate d orbitals Fe's Mössbauer splittings were mostly 1.6 to 3 times too large."}, "notes": ["The gradients are for atoms at rest. Vzz is the tensor's principal value of largest size. A coupling is the size of eQVzz/h, for the isotope's tabulated quadrupole moment Q (Stone, IAEA, INDC(NDS)-0833, 2021). A site's number counts its element's sites in the structure's order.", "Spin–orbit coupling is left out, which can move the gradients at and beside W. In our tests it moved some heavy elements' by next to nothing, and Bi's in Bi₂Se₃ by over half.", "We haven't compared a gradient at W with measurement, so the known error doesn't cover it.", "The gradients are those of the magnetic state, whose order, uneven filling of the orbitals or slight distortion can give a site a gradient or an asymmetry that the structure's symmetry forbids. Where it makes a site's atoms differ, the largest is given. An NQR line leaves out the hyperfine field of that order, which would split it.", "The remaining notes are on the crystal's structure and ground state.", "r²SCAN can give a metal moments that are too large, or that the real one lacks, and can choose the wrong order.", "r²SCAN's large moments on V made several metals' volumes over 5% too large in our tests."], "caution": "Some of these results are doubtful; see the notes after them.", "values": {"sites": {"V1": {"Vzz_1e21_V_per_m2": -0.13, "asymmetry": 0.0, "Vzz_axis": "along c", "isotope": "51V", "quadrupole_coupling_size_MHz": 0.164, "highest_NQR_line_MHz": 0.035}, "V2": {"Vzz_1e21_V_per_m2": 0.11, "asymmetry": 0.0, "Vzz_axis": "along c", "isotope": "51V", "quadrupole_coupling_size_MHz": 0.138, "highest_NQR_line_MHz": 0.03}, "W": {"Vzz_1e21_V_per_m2": 4.54, "asymmetry": 0.0}, "Mn1": {"Vzz_1e21_V_per_m2": -0.12, "asymmetry": 0.0, "isotope": "55Mn", "quadrupole_coupling_size_MHz": 0.993, "highest_NQR_line_MHz": 0.298}, "Mn2": {"Vzz_1e21_V_per_m2": 0.29, "asymmetry": 0.0, "isotope": "55Mn", "quadrupole_coupling_size_MHz": 2.32, "highest_NQR_line_MHz": 0.695}, "Mn3": {"Vzz_1e21_V_per_m2": -0.15, "asymmetry": 0.0, "isotope": "55Mn", "quadrupole_coupling_size_MHz": 1.23, "highest_NQR_line_MHz": 0.369}}}, "structure": {"cell": {"a": 2.963, "c": 15.102}, "sites": [["V", "2g", 0, 0, 0.2021], ["V", "2g", 0, 0, 0.4007], ["W", "1a", 0, 0, 0], ["Mn", "1d", 0.5, 0.5, 0.5], ["Mn", "2h", 0.5, 0.5, 0.1062], ["Mn", "2h", 0.5, 0.5, 0.3027]], "relaxed_in": "r²SCAN", "starting_structure": "a calculated one from the Alexandria database"}, "ground_state": {"method": "r²SCAN", "program": "dft", "energy_above_hull_meV_per_atom": 61, "magnetic_order": "ferrimagnetic"}, "notes_on_the_results": {"notes": ["At V2, a coarser mesh of k-points changes the gradient by 11%.", "By Löwdin's projections, V1's d orbitals hold 3.93 electrons, and dxy + dx²−y² − (dxz + dyz)/2 − dz² is −0.01, with z along the axis of Vzz; V2's d orbitals hold 3.94 electrons, and dxy + dx²−y² − (dxz + dyz)/2 − dz² is 0.00, with z along the axis of Vzz. These counts move charge from anions to cations, so they compare only between sites with like neighbours, and to about 0.03 electron. A positive imbalance makes Vzz more positive, but uneven p orbitals, which aren't counted, often outweigh it.", "At W, Mn1, Mn2 and Mn3, a coarser mesh of k-points may change the gradient by up to a quarter, or by 0.04 × 10²¹ V/m² where it is small."]}, "run_times": {"this_property": ["r²SCAN single point with electric field gradients, 2 runs (10 atoms, spin-polarised): 51 s (1,350 k-points) and 77 s (3,136 k-points) on 16 vCPUs (AMD EPYC).", "r²SCAN single point (10 atoms, 676 k-points, spin-polarised): 2.6 min on 4 vCPUs (AMD EPYC).", "Together these used 45 vCPU-minutes."]}}